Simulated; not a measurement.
{"formula": "Na6CoSe4", "space_group": "P6_3mc", "property": "infrared spectrum", "method": {"name": "r²SCAN, from the harmonic vibrations at Γ and the Born charges, with those charges from Berry phases, and with the electronic permittivity in HSE06", "program": "dft", "known_error": "In our tests of r²SCAN on 200 measured infrared and Raman lines of 41 crystals, half of the frequencies were within 1.6% and nine in ten within 7%, soft ones worst, but no intensity was compared with a measurement; none of those tests was on a magnet."}, "notes": ["In our tests HSE06's electronic permittivity was 5% below the measured one in MnO, and 7 to 25% below PBEsol+U's in four oxides.", "By symmetry, the optical modes are 11E2, seen in Raman spectra alone; 7A1 + 10E1, seen in both Raman and infrared spectra; and 3A2 + 8B1 + 3B2, seen in neither.", "Only a few kinds of bond are examined in naming a mode's motion, so it may also stretch others.", "The lines are at their harmonic, transverse frequencies. Stability away from Γ wasn't calculated. Intensities are areas, averaged over directions and for a mole of the formula as it's written. A relative one has the largest as 100, and is null where symmetry forbids the line. Brackets give the direction of the field that is absorbed. Only the main shares of the kinetic energy are given.", "The remaining notes are on the crystal's structure and ground state.", "r²SCAN can choose the wrong magnetic order, or give one to a crystal that really has none."], "caution": "The crystal's structure or ground state is in some doubt; see the notes after the results.", "values": {"infrared_active_lines": 17, "strongest_line_cm-1": 132, "its_intensity_km_per_mol": 424, "total_intensity_km_per_mol": 1554, "highest_polar_longitudinal_frequency_cm-1": 249, "lines": [{"frequency_cm-1": 55, "symmetry": "E2", "relative_intensity": null, "raman_active": true, "kinetic_energy": "Se 70%, Na 27%"}, {"frequency_cm-1": 66, "symmetry": "A2", "relative_intensity": null, "raman_active": false, "kinetic_energy": "Se 88%", "motion": "turns CoSe₄ groups"}, {"frequency_cm-1": 71, "symmetry": "B1", "relative_intensity": null, "raman_active": false, "kinetic_energy": "Se 62%, Co 27%", "motion": "shifts CoSe₄ groups"}, {"frequency_cm-1": 71, "symmetry": "E2", "relative_intensity": null, "raman_active": true, "kinetic_energy": "Se 69%, Co 22%", "motion": "shifts CoSe₄ groups"}, {"frequency_cm-1": 75, "symmetry": "E1 (⊥ c)", "relative_intensity": 0, "raman_active": true, "kinetic_energy": "Se 77%, Na 23%", "motion": "turns CoSe₄ groups"}, {"frequency_cm-1": 85, "symmetry": "E2", "relative_intensity": null, "raman_active": true, "kinetic_energy": "Se 53%, Na 47%"}, {"frequency_cm-1": 88, "symmetry": "B2", "relative_intensity": null, "raman_active": false, "kinetic_energy": "Se 88%", "motion": "turns CoSe₄ groups"}, {"frequency_cm-1": 93, "symmetry": "E1 (⊥ c)", "relative_intensity": 0, "raman_active": true, "kinetic_energy": "Se 46%, Na 40%", "motion": "bends CoSe₄ groups"}, {"frequency_cm-1": 108, "symmetry": "B1", "relative_intensity": null, "raman_active": false, "kinetic_energy": "Se 64%, Na 28%", "motion": "bends CoSe₄ groups"}, {"frequency_cm-1": 109, "symmetry": "E2", "relative_intensity": null, "raman_active": true, "kinetic_energy": "Se 55%, Na 37%"}, {"frequency_cm-1": 113, "symmetry": "A1 (∥ c)", "relative_intensity": 3, "raman_active": true, "kinetic_energy": "Se 53%, Co 31%, Na 16%", "motion": "bends CoSe₄ groups"}, {"frequency_cm-1": 115, "symmetry": "E2", "relative_intensity": null, "raman_active": true, "kinetic_energy": "Na 87%"}, {"frequency_cm-1": 116, "symmetry": "E1 (⊥ c)", "relative_intensity": 0, "raman_active": true, "kinetic_energy": "Se 85%", "motion": "bends CoSe₄ groups"}, {"frequency_cm-1": 120, "symmetry": "B2", "relative_intensity": null, "raman_active": false, "kinetic_energy": "Na 95%"}, {"frequency_cm-1": 121, "symmetry": "E1 (⊥ c)", "relative_intensity": 2, "raman_active": true, "kinetic_energy": "Na 57%, Se 43%"}, {"frequency_cm-1": 125, "symmetry": "B1", "relative_intensity": null, "raman_active": false, "kinetic_energy": "Na 89%"}, {"frequency_cm-1": 128, "symmetry": "A1 (∥ c)", "relative_intensity": 6, "raman_active": true, "kinetic_energy": "Na 84%, Se 16%"}, {"frequency_cm-1": 128, "symmetry": "E2", "relative_intensity": null, "raman_active": true, "kinetic_energy": "Na 91%"}, {"frequency_cm-1": 129, "symmetry": "A2", "relative_intensity": null, "raman_active": false, "kinetic_energy": "Na 99%"}, {"frequency_cm-1": 132, "symmetry": "E1 (⊥ c)", "relative_intensity": 100, "raman_active": true, "kinetic_energy": "Na 82%, Se 18%"}, {"frequency_cm-1": 134, "symmetry": "A1 (∥ c)", "relative_intensity": 42, "raman_active": true, "kinetic_energy": "Na 78%, Se 21%"}, {"frequency_cm-1": 146, "symmetry": "E2", "relative_intensity": null, "raman_active": true, "kinetic_energy": "Se 54%, Na 46%"}, {"frequency_cm-1": 147, "symmetry": "E1 (⊥ c)", "relative_intensity": 4, "raman_active": true, "kinetic_energy": "Na 82%"}, {"frequency_cm-1": 149, "symmetry": "A1 (∥ c)", "relative_intensity": 5, "raman_active": true, "kinetic_energy": "Na 94%"}, {"frequency_cm-1": 151, "symmetry": "E2", "relative_intensity": null, "raman_active": true, "kinetic_energy": "Na 72%, Se 28%"}, {"frequency_cm-1": 157, "symmetry": "B1", "relative_intensity": null, "raman_active": false, "kinetic_energy": "Na 75%, Se 23%"}, {"frequency_cm-1": 157, "symmetry": "E1 (⊥ c)", "relative_intensity": 19, "raman_active": true, "kinetic_energy": "Na 82%, Se 17%"}, {"frequency_cm-1": 166, "symmetry": "A1 (∥ c)", "relative_intensity": 44, "raman_active": true, "kinetic_energy": "Na 67%, Se 31%"}, {"frequency_cm-1": 167, "symmetry": "B1", "relative_intensity": null, "raman_active": false, "kinetic_energy": "Se 74%, Na 25%", "motion": "stretches Co–Se symmetrically"}, {"frequency_cm-1": 168, "symmetry": "E1 (⊥ c)", "relative_intensity": 39, "raman_active": true, "kinetic_energy": "Na 89%"}, {"frequency_cm-1": 177, "symmetry": "E2", "relative_intensity": null, "raman_active": true, "kinetic_energy": "Na 87%"}, {"frequency_cm-1": 186, "symmetry": "A1 (∥ c)", "relative_intensity": 4, "raman_active": true, "kinetic_energy": "Se 73%, Na 26%", "motion": "stretches Co–Se symmetrically"}, {"frequency_cm-1": 186, "symmetry": "B1", "relative_intensity": null, "raman_active": false, "kinetic_energy": "Na 78%, Se 17%"}, {"frequency_cm-1": 207, "symmetry": "B1", "relative_intensity": null, "raman_active": false, "kinetic_energy": "Na 52%, Se 34%"}, {"frequency_cm-1": 209, "symmetry": "E2", "relative_intensity": null, "raman_active": true, "kinetic_energy": "Na 61%, Co 35%"}, {"frequency_cm-1": 209, "symmetry": "A2", "relative_intensity": null, "raman_active": false, "kinetic_energy": "Na 89%"}, {"frequency_cm-1": 215, "symmetry": "B2", "relative_intensity": null, "raman_active": false, "kinetic_energy": "Na 92%"}, {"frequency_cm-1": 217, "symmetry": "A1 (∥ c)", "relative_intensity": 20, "raman_active": true, "kinetic_energy": "Co 54%, Se 38%", "motion": "stretches Co–Se antisymmetrically"}, {"frequency_cm-1": 219, "symmetry": "E2", "relative_intensity": null, "raman_active": true, "kinetic_energy": "Na 35%, Se 33%, Co 32%", "motion": "stretches Co–Se antisymmetrically"}, {"frequency_cm-1": 221, "symmetry": "E1 (⊥ c)", "relative_intensity": 74, "raman_active": true, "kinetic_energy": "Na 69%, Se 20%"}, {"frequency_cm-1": 229, "symmetry": "B1", "relative_intensity": null, "raman_active": false, "kinetic_energy": "Na 41%, Co 37%, Se 22%", "motion": "stretches Co–Se antisymmetrically"}, {"frequency_cm-1": 233, "symmetry": "E1 (⊥ c)", "relative_intensity": 3, "raman_active": true, "kinetic_energy": "Co 44%, Na 38%, Se 18%", "motion": "stretches Co–Se antisymmetrically"}]}, "structure": {"cell": {"a": 9.256, "c": 7.134}, "sites": [["Na", "6c", 0.1482, 0.8518, 0], ["Na", "6c", 0.471, 0.529, 0.3265], ["Co", "2b", "1/3", "2/3", 0.71], ["Se", "2b", "1/3", "2/3", 0.0527], ["Se", "6c", 0.1884, 0.8116, 0.6021]], "relaxed_in": "r²SCAN", "starting_structure": "a calculated one from the Materials Project"}, "ground_state": {"method": "r²SCAN", "program": "dft", "energy_above_hull_meV_per_atom": 0, "magnetic_order": "antiferromagnetic"}, "notes_on_the_results": {"notes": ["The Born charges, as means over directions and each element's atoms, are 1.06 for Na, 1.29 for Co and −1.91 for Se. A line's dipole needn't follow from the mean Born charges, since their principal values run from 0.66 to 1.41 for Na and from −2.53 to −1.58 for Se.", "The remaining notes are on the crystal's structure and ground state.", "Without a U, the gap in r²SCAN of a compound with moments on an open d shell can be several times too narrow."]}, "run_times": {"this_property": ["r²SCAN finite-difference Γ-point phonons with their ground state (22 atoms, 36 k-points, spin-polarised): 14 min on 16 vCPUs (Intel Xeon).", "r²SCAN single point with Berry-phase polarisation, 17 runs (22 atoms, 4×4×4 k-mesh, spin-polarised): 22 s to 1.8 min each on 16 vCPUs (Intel Xeon), summing to 15 min.", "HSE06 single point (22 atoms, 12 k-points, spin-polarised): 60 s on 16 vCPUs (Intel Xeon).", "HSE06 DFPT permittivity and Born charges with their ground state (22 atoms, 12 k-points, further k-points of its own for the field's response, spin-polarised): 16 min on 32 vCPUs (Intel Xeon).", "Together these used 17 vCPU-hours."]}}